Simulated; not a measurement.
{"formula": "AuPuBr6", "space_group": "C2/m", "property": "magnetic ground state among collinear orders", "method": {"name": "r²SCAN+rVV10", "program": "dft", "known_error": "On compounds of Ce, Yb and the actinides in our tests, it told rightly whether a magnet has a net moment or is an antiferromagnet in 29 of 41, and gave moments to 30 of 43 that have no magnetic order."}, "notes": ["The moments are spins alone, and a site's is that within a sphere whose radius is about 0.4 of its atom's shortest bond.", "A label such as Br1 counts that element's sites, in the structure's order.", "The values with spin–orbit coupling rest on a further run, with no atom moved and the spins started along c. All the others leave it out. A small change in an actinide's spin doesn't show that the coupling matters little.", "A partly filled 5f shell has several states in r²SCAN, and a calculation can end in one that is up to 0.1 eV per atom above the lowest, with another gap and another ranking of the magnetic orders.", "The moments on plutonium are the spins alone, without the orbital moment, which opposes the spin and is usually as large or larger. The real moments on plutonium, and their order, may be quite different, or they may vanish. With five 5f electrons plutonium's real moment is about 1 μB at most, and with six it is zero, so a larger spin here doesn't mean a larger real moment.", "r²SCAN puts the filled 5f levels of plutonium too high and the empty ones too low, so the real gap may be much wider than r²SCAN's, as it was by 1.5 to 2 eV in our tests of three dioxides."], "caution": "Some of these results are doubtful; see the notes after them.", "structure": {"cell": {"a": 6.927, "b": 11.453, "c": 6.998, "beta": 115.23}, "sites": [["Au", "2a", 0, 0, 0], ["Pu", "2d", 0, 0.5, 0.5], ["Br", "4i", 0.2738, 0, 0.7295], ["Br", "8j", 0.2291, 0.1708, 0.2363]], "relaxed_in": "r²SCAN+rVV10", "starting_structure": "a calculated one from the Alexandria database"}, "values": {"magnetic_order": "antiferromagnetic", "kind_of_order_is_decided_in_this_method": true, "net_moment_μB_per_formula_unit": 0.0, "site_moments_μB": {"Au": [0.37, -0.37], "Pu": [4.05, -4.05], "Br1": [0.07, -0.07], "Br2": [0.14, -0.14]}, "with_spin_orbit": {"sizes_of_spin_moments_μB": {"Au": 0.37, "Pu": 3.85}}, "without_it_on_the_same_k_points": {"sizes_of_spin_moments_μB": {"Au": 0.37, "Pu": 4.05}}, "list_of_orders": [{"order": "the ground state's order (spins opposed in all of the Au–Pu pairs at 3.73 Å, all at 5.88 Å, all of the Au–Au pairs at 6.69 Å and all of the Pu–Pu pairs at 6.69 Å)", "energy_meV_per_magnetic_atom": -4.5}, {"order": "Au opposed to Pu (spins opposed in all of the Au–Pu pairs at 3.73 Å, all at 5.88 Å, none of the Au–Au pairs at 6.69 Å and none of the Pu–Pu pairs at 6.69 Å)", "energy_meV_per_magnetic_atom": 0}, {"order": "spins opposed in all of the Au–Pu pairs at 3.73 Å, none at 5.88 Å, half of the Au–Au pairs at 6.69 Å and half of the Pu–Pu pairs at 6.69 Å", "energy_meV_per_magnetic_atom": 4.0}]}, "ground_state": {"method": "r²SCAN+rVV10", "program": "dft", "energy_above_hull_meV_per_atom": 55}, "notes_on_the_results": {"notes": ["By their coarse meshes of k-points, the list's energies can be several meV off.", "Spins are opposed in all of the Pu–Pu pairs at 6.69 Å and in none at 6.93 Å. The spins form alternating (010) layers, 5.7 Å apart. The pairs that Br bridges at over 140° are Au–Br–Pu at 5.88 Å (180°), all opposed.", "This is the lowest state found from 15 collinear starts. The list's distances and energies, per Pu, are from rougher runs with fewer k-points, on the structure relaxed from parallel spins. With the full k-points, and relaxed only where that promised a gain, this state lies 4.6 meV per Pu below the state that parallel spins led to. Relaxing this order promised next to no gain, so its structure is the one to which the parallel start relaxed. Some spins of a parallel start turned over by themselves, so there is no relaxed parallel state to compare with. The list leaves out further states, from +26 up."]}}